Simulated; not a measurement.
{"formula": "VCr3Ni12", "space_group": "P4/mmm", "property": "relaxed structure and formation energy", "method": {"name": "r²SCAN", "program": "dft", "known_error": "On magnetic metals in our tests, it missed measured formation enthalpies by 0.08 eV per atom and volumes by 2% on average. Its competing phases and elements may have used any of our builds. Put on one zero, their energies agreed within 0.13 meV per atom in nine of ten, but about one magnetic run in fifty ended in another state."}, "notes": ["A learned potential took the relaxation's first steps, and DFT finished it. No distortion of lower symmetry was looked for, except any that an order of spins or orbitals brings, so the crystal may be unstable against one.", "The hull is built from a list of measured and predicted phases of these elements, in the same method. Most of those were relaxed by a learned potential and then loosely by DFT, which in a few left the potential's cell as it was.", "In our tests the cohesive energies of 22 transition metals missed by 0.4 eV per atom on average, and a compound carries its elements' errors in proportion.", "The states at the Fermi level are averaged over about 0.1 eV.", "A label such as Cr1 counts that element's sites, in the structure's order.", "The formation energy is relative to bcc V, antiferromagnetic bcc Cr and ferromagnetic fcc Ni.", "Our list of phases has no other structure of this formula, so none was compared.", "r²SCAN puts the magnetic metals Cr, Fe and Co too low in energy beside many of their compounds, so one that has been made can seem unstable, most of all where that element is among its competing phases. In our tests, the formation energies of CoSb, Co₂P, Zr₂Co, HfCo₂, FeGe, FeSi and Cr₃Si lay about 0.1 to 0.2 eV per atom above measured ones, but those of Pt's alloys with Cr or Fe (CrPt₃, FePt, FePt₃ and Fe₃Pt) lay about as far below.", "r²SCAN can give a metal moments that are too large, or that the real one lacks, and can choose the wrong order."], "values": {"formation_energy_eV_per_atom": -0.036, "energy_above_hull_meV_per_atom": 20, "cohesive_energy_eV_per_atom": 4.47, "band_gap_eV": 0.0, "states_at_fermi_level_per_eV_per_atom": 0.86, "unenhanced_sommerfeld_coefficient_mJ_per_K2_per_mol_of_atoms": 2.03, "density_g_per_cm3": 8.61, "volume_Å3_per_atom": 10.98, "magnetic_order": "ferromagnetic", "kind_of_order_is_decided_in_this_method": true, "net_moment_μB_per_formula_unit": 7.64, "dimensions_of_bonding": 3, "is_polar": false, "nearest_neighbours_Å": {"Ni–Ni": 2.46, "V–Ni": 2.46, "Cr–Ni": 2.48}, "neighbours": {"V": "12 Ni (8 at 2.46 and 4 at 2.50 Å) [cuboctahedron]", "Cr1 and Cr2": "12 Ni at 2.48 to 2.55 Å [cuboctahedron]", "Ni1": "8 Ni at 2.46 Å and 4 V at 2.50 Å [cuboctahedron]", "Ni2, Ni3 and Ni5": "4 Cr at 2.48 to 2.50 Å and 8 Ni at 2.50 to 2.51 Å [cuboctahedron]", "Ni4": "2 V at 2.46 Å, 8 Ni (2 at 2.46, 4 at 2.50 and 2 at 2.51 Å) and 2 Cr at 2.55 Å [cuboctahedron]"}, "shortest_distances_of_other_pairs_Å": {"Cr–Cr": 3.5, "V–V": 3.53, "V–Cr": 3.55}, "lowest_mixture_of_other_formulas": [{"formula": "Ni", "share_of_atoms": 0.562}, {"formula": "VNi3", "space_group": "I4/mmm", "share_of_atoms": 0.25, "formation_energy_eV_per_atom": -0.223, "structure_is_from": "the Materials Project"}, {"formula": "Cr", "share_of_atoms": 0.188}], "energy_above_that_mixture_meV_per_atom": 20}, "structure": {"cell": {"a": 3.53, "c": 14.098}, "sites": [["V", "1a", 0, 0, 0], ["Cr", "1b", 0, 0, 0.5], ["Cr", "2g", 0, 0, 0.2515], ["Ni", "1c", 0.5, 0.5, 0], ["Ni", "1d", 0.5, 0.5, 0.5], ["Ni", "2h", 0.5, 0.5, 0.2479], ["Ni", "4i", 0, 0.5, 0.1214], ["Ni", "4i", 0, 0.5, 0.3747]], "relaxed_in": "r²SCAN", "before_relaxation": {"source": "a calculated one from the Alexandria database", "space_group": "P4/mmm", "cell": {"a": 3.555, "c": 14.243}, "sites": [["V", "1a", 0, 0, 0], ["Cr", "1b", 0, 0, 0.5], ["Cr", "2g", 0, 0, 0.2524], ["Ni", "1c", 0.5, 0.5, 0], ["Ni", "1d", 0.5, 0.5, 0.5], ["Ni", "2h", 0.5, 0.5, 0.2487], ["Ni", "4i", 0, 0.5, 0.1227], ["Ni", "4i", 0, 0.5, 0.3751]]}}, "run_times": {"relaxation_and_ground_state": ["The learned potential PET-OMat, first guess at the structure, which DFT may not use (16 atoms): 8 s on 4 vCPUs (Intel Xeon).", "r²SCAN single point, 6 runs (16 atoms): from 24 s (196 k-points, light settings) to 57 s (256 k-points, spin-polarised, light settings) on 4 vCPUs (Intel Xeon), summing to 4.2 min.", "r²SCAN single point, 14 runs (spin-polarised): from 14 s (32 atoms, 100 k-points, light settings) to 1.9 min (32 atoms, 676 k-points) on 16 vCPUs, summing to 10 min.", "r²SCAN relaxation (16 atoms, 256 k-points, spin-polarised, 5 steps): 29 s on 16 vCPUs (Intel Xeon).", "r²SCAN single point with band energies (16 atoms, 1,352 k-points, bands at 141 k-points, spin-polarised): 64 s on 16 vCPUs (Intel Xeon).", "Together these used 3.5 vCPU-hours."]}}